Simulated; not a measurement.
{"material": "amorphous Ta₅₈Ti₄₂ oxide", "family": "optical oxide films and glasses", "design": {"base": "Ta", "second": "Ti", "second_percent": 42, "third": null, "third_percent": 0, "fourth": null, "fourth_percent": 0}, "nominal_atomic_percent": {"O": 69.6, "Ta": 17.63, "Ti": 12.77}, "method": "One cell of this glass, which learned potentials quenched from the melt and DFT then relaxed. One cell's values scatter about the glass's. Springs kept the hot anions from pairing. So fast a quench leaves more disorder than a real glass has, and the composition may really crystallise or unmix. VASP then calculated the cells in r²SCAN+rVV10 at one k-point, without spin. A cell counts as relaxed if no force is over 0.15 eV/Å. A learned potential proposes how the ions follow a strain or a field, and directions in which it slides are pinned. That can leave one cell's modulus a fifth too high. The moduli are Voigt's averages, an upper bound. Neighbours are counted within 1.32 times the cation's usual distance to its three nearest anions, and their means are over the cations. The mean bond length averages each kind of bond's median. The formation energy is from the elements' crystals and molecules, whose runs had their own cutoff and k-meshes, with no correction. The electrons' responses are plain r²SCAN's. The spectrum is of independent electrons on a finer mesh, with the empty bands raised by HSE06's shift. Tauc's line is fitted where α is 30,000 to 200,000 per cm, and no gap is given where it ends well below the cells' lowest transitions. The index is at 633 nm, from ε∞ in a finite field, with that spectrum's dispersion.", "check_against_measurements": {"summary": "Against measurements on dense films and bulk glasses of oxides and oxynitrides, this method's mean error, and its root-mean-square error in a change, were: density 1% low and 5% (45 cases); Young's modulus 18% low and 21% (29 cases); index 1% high and 3% (34 cases); dielectric constant κ 3% low and 37% (76 cases); Tauc gap 13% low and 23% (31 cases, and 1 with no value). Over amorphous materials of all sorts, they were 1% high and 2% for 50 bond lengths, and 1% high and 13% for 53 coordination numbers. No formation energy or thermal conductivity was compared.", "properties": {"density": {"bar": "met", "least_change_taken_as_resolved": "12%"}, "Young's modulus": {"bar": "missed, with an error in a change of 21% (23% among films), against a bar of 11% and 64% for predicting no change", "least_change_taken_as_resolved": "26%"}, "refractive index": {"bar": "missed, with an error in a change of 4.1% among films, against a bar of 3.5% and 19% for predicting no change", "least_change_taken_as_resolved": "7%"}, "dielectric constant κ": {"bar": "missed, with an error in a change of 37% (45% among films), against a bar of 15% and 90% for predicting no change", "least_change_taken_as_resolved": "57%"}, "Tauc gap": {"bar": "missed, with an error in a change of 23%, against a bar of 9% and 39% for predicting no change", "least_change_taken_as_resolved": "26%"}, "mean bond length": {"bar": "missed, with an error in a change of 2.7% among films, against a bar of 2% and 22% for predicting no change", "least_change_taken_as_resolved": "4%"}, "mean coordination number": {"bar": "missed, with an error in a change of 13% (15% among films), against a bar of 10% and 69% for predicting no change", "least_change_taken_as_resolved": "17%"}}}, "atoms_in_the_cell": {"O": 71, "Ta": 18, "Ti": 13}, "density_g_per_cm3": 6.312, "youngs_modulus_gpa": 114.845, "mean_coordination": 5.645, "mean_bond_length_angstrom": 1.945, "formation_energy_ev_per_atom": -3.125, "bulk_modulus_gpa": 96.668, "shear_modulus_gpa": 44.103, "failures": [], "structure_from_the_learned_potential": {"cubic_cell_side_angstrom": 11.021, "positions_angstrom": {"O": [[10.481, 5.265, 8.649], [10.289, 10.504, 2.505], [9.138, 6.104, 10.884], [4.201, 9.757, 9.436], [1.907, 0.371, 5.135], [5.51, 2.299, 6.595], [4.579, 0.607, 4.827], [9.981, 0.189, 5.428], [1.601, 4.098, 3.334], [2.55, 9.659, 7.556], [3.372, 1.003, 7.362], [8.827, 1.726, 1.942], [1.301, 0.236, 9.356], [1.406, 3.954, 0.009], [2.348, 2.105, 1.244], [5.376, 9.389, 0.916], [3.535, 7.589, 10.572], [2.603, 6.329, 4.66], [10.359, 4.189, 1.492], [8.248, 2.497, 8.151], [6.94, 0.347, 3.913], [4.222, 4.557, 7.964], [10.695, 2.563, 6.745], [4.812, 0.623, 2.092], [5.004, 7.294, 8.614], [10.744, 9.01, 7.014], [9.204, 8.029, 1.629], [0.757, 9.305, 3.997], [5.932, 2.213, 0.192], [2.528, 6.726, 7.608], [6.289, 4.309, 9.46], [1.08, 4.986, 6.351], [2.517, 5.805, 1.481], [0.514, 6.356, 10.925], [7.829, 10.86, 6.719], [3.022, 8.189, 2.23], [3.302, 3.735, 5.743], [5.519, 8.794, 3.492], [5.156, 10.022, 6.909], [0.597, 8.328, 1.344], [2.067, 3.079, 8.297], [8.103, 2.5, 5.516], [0.015, 1.213, 0.473], [6.834, 9.299, 9.39], [6.177, 1.02, 8.845], [10.881, 2.965, 9.516], [5.669, 3.11, 3.942], [8.587, 3.768, 10.497], [10.997, 6.728, 3.642], [6.478, 6.939, 0.011], [0.07, 1.869, 3.409], [9.929, 0.154, 8.177], [9.136, 8.722, 4.405], [8.057, 3.842, 3.338], [9.894, 8.003, 9.16], [6.773, 4.728, 1.258], [3.396, 1.457, 10.208], [6.933, 4.645, 6.686], [7.711, 10.307, 1.518], [7.083, 5.741, 4.306], [4.831, 6.053, 3.091], [8.395, 1.025, 10.479], [4.898, 6.253, 6.211], [10.119, 9.833, 10.668], [8.183, 8.107, 7.033], [10.171, 4.216, 4.494], [7.605, 6.209, 8.717], [9.278, 5.816, 6.299], [1.416, 8.558, 9.586], [3.394, 8.865, 5.062], [4.264, 3.644, 1.778]], "Ta": [[7.262, 2.352, 9.858], [3.04, 8.133, 8.656], [0.803, 5.315, 4.487], [10.501, 4.664, 10.565], [0.334, 0.122, 4.147], [6.123, 10.336, 2.553], [5.824, 5.613, 7.884], [10.933, 9.728, 8.87], [3.517, 10.536, 5.883], [1.331, 2.003, 10.513], [3.947, 7.66, 3.667], [9.315, 0.139, 0.944], [5.525, 8.389, 10.429], [6.111, 4.677, 2.971], [9.737, 3.089, 2.808], [8.229, 4.606, 5.285], [9.124, 9.391, 6.1], [9.143, 1.533, 6.898]], "Ti": [[3.132, 0.139, 8.938], [10.469, 8.424, 2.995], [6.448, 10.473, 8.032], [3.254, 5.556, 6.304], [4.321, 1.922, 0.962], [0.533, 3.796, 7.786], [2.439, 4.007, 1.704], [7.386, 5.344, 10.659], [6.108, 1.707, 4.965], [2.061, 7.323, 0.714], [9.143, 6.706, 7.968], [10.166, 7.781, 0.157], [3.867, 2.871, 7.155]]}}, "structure_relaxed_by_dft": {"cubic_cell_side_angstrom": 10.968, "positions_angstrom": {"O": [[10.41, 5.309, 8.583], [10.27, 10.46, 2.544], [9.082, 6.083, 10.915], [3.979, 9.698, 9.535], [2.164, 0.366, 4.856], [5.448, 2.142, 6.42], [4.956, 0.133, 4.579], [10.123, 0.148, 5.48], [1.56, 3.997, 3.35], [2.576, 9.549, 7.453], [3.289, 0.97, 7.214], [8.755, 1.78, 1.971], [1.149, 0.248, 9.217], [1.412, 3.913, 0.043], [2.363, 2.048, 1.231], [5.321, 9.277, 1.087], [3.397, 7.529, 10.559], [2.575, 6.276, 4.677], [10.342, 4.176, 1.519], [8.384, 2.67, 8.073], [7.226, 0.37, 3.763], [4.293, 4.509, 7.857], [10.806, 2.465, 6.675], [4.792, 0.626, 2.03], [4.926, 7.317, 8.584], [10.418, 8.613, 7.117], [9.093, 7.996, 1.714], [0.727, 9.196, 4.114], [5.852, 2.22, 0.014], [2.479, 6.574, 7.653], [6.322, 4.355, 9.346], [1.044, 4.963, 6.332], [2.471, 5.726, 1.572], [0.5, 6.336, 10.913], [7.72, 0.18, 6.353], [3.04, 8.105, 2.326], [3.302, 3.715, 5.666], [5.587, 8.623, 3.566], [5.136, 10.039, 7.046], [0.568, 8.305, 1.42], [2.132, 3.095, 8.216], [8.176, 2.59, 5.396], [0.001, 1.22, 0.5], [6.693, 9.412, 9.531], [6.438, 1.018, 8.639], [10.863, 3.0, 9.448], [5.789, 2.889, 3.873], [8.592, 3.782, 10.437], [10.922, 6.68, 3.598], [6.371, 6.906, 10.893], [0.03, 1.871, 3.486], [9.631, 10.95, 7.997], [8.992, 8.667, 4.443], [8.013, 3.953, 3.277], [9.634, 7.998, 9.301], [6.688, 4.675, 1.188], [3.317, 1.393, 10.085], [6.91, 4.635, 6.622], [7.595, 10.282, 1.547], [6.924, 5.761, 4.223], [4.711, 5.859, 3.114], [8.41, 1.063, 10.45], [4.872, 6.292, 6.168], [10.05, 9.814, 10.711], [7.679, 8.739, 7.113], [10.087, 4.274, 4.532], [7.656, 6.285, 8.544], [9.12, 6.117, 6.172], [1.27, 8.53, 9.441], [3.446, 8.742, 5.134], [4.282, 3.563, 1.789]], "Ta": [[7.28, 2.352, 9.722], [2.967, 8.054, 8.627], [0.833, 5.302, 4.465], [10.441, 4.639, 10.579], [0.445, 0.103, 4.11], [6.017, 10.284, 2.705], [5.855, 5.668, 7.834], [10.712, 9.628, 8.9], [3.655, 10.465, 5.78], [1.308, 1.964, 10.473], [4.009, 7.524, 3.734], [9.179, 0.165, 1.018], [5.399, 8.434, 10.444], [6.027, 4.508, 2.899], [9.693, 3.11, 2.866], [8.153, 4.761, 5.199], [9.021, 9.477, 6.083], [9.134, 1.608, 6.811]], "Ti": [[2.99, 0.083, 8.795], [10.359, 8.392, 3.078], [6.641, 10.295, 7.887], [3.259, 5.499, 6.324], [4.307, 1.872, 0.871], [0.58, 3.748, 7.735], [2.433, 3.938, 1.737], [7.346, 5.379, 10.601], [6.421, 1.554, 4.94], [2.032, 7.272, 0.844], [9.309, 6.69, 7.934], [10.074, 7.749, 0.266], [3.901, 2.818, 7.054]]}}, "run_times": ["melt and quench on the learned potential PET-MAD-S 1.6 (with VASP's single points, to correct its pressure), 6 runs (102 atoms): 4,856 to 12,454 s each on 4 vCPUs (AMD EPYC, Intel Xeon).", "r²SCAN+rVV10 relaxation in VASP, 6 runs (102 atoms): 874 to 2,028 s each on 16 vCPUs (AMD EPYC, Intel Xeon).", "r²SCAN response to a field in VASP, 4 runs (102 atoms): 1,545 to 2,918 s each on 16 vCPUs (AMD EPYC, Intel Xeon).", "r²SCAN+rVV10 force constants in VASP, 4 runs (102 atoms): 640 to 1,084 s each on 16 vCPUs (AMD EPYC).", "r²SCAN+rVV10 elastic constants in VASP, 6 runs (102 atoms): 1,020 to 2,391 s each on 16 vCPUs (AMD EPYC, Intel Xeon).", "HSE06 levels in VASP, 4 runs (102 atoms): 311 to 452 s each on 16 vCPUs (AMD EPYC).", "r²SCAN optical spectrum in VASP, 4 runs (102 atoms): 550 to 1,140 s each on 16 vCPUs (AMD EPYC, Intel Xeon)."]}